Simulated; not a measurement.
{"step": "HCOOH* → HCOO* + H*", "covered_by": "(EtCp)*, 3 in the cell, or 1.8 a nm²", "abbreviations": {"EtCp": "ethylcyclopentadienyl, C7H9"}, "face": "Ru(10-15)", "about": "Part of a network of reactions for the thermal atomic layer deposition of Ru on itself. The slab was cut from the crystal at rev-vdW-DF2's lattice (a = 2.711, c = 4.276 Å), and is 7.2 Å thick, with its lowest 50% of atoms held. It has narrow (0001) terraces, between steps of both close-packed sorts. In rev-vdW-DF2's tests of this slab with Cl, CO and an adatom, a finer k-mesh than the energies' moved an energy of adsorption by up to 0.01 eV (0.6%), a wider cell (where the site was the same) by 0.01 eV (0.6%), and more held layers by 0.13 eV (7.0%), where the percentages are of those energies' mean size.", "method": "Plane-wave PAW DFT in our DFT code. rev-vdW-DF2 made the structures and vibrations, from starts that learned potentials proposed, and r²SCAN+rVV10, optB88-vdW and RPBE are single points on those structures. optB88-vdW is close kin to rev-vdW-DF2, so their agreement shows little. RPBE has no dispersion, so it binds large fragments too weakly, to the slab and to each other. A star marks what is adsorbed. Energies are electronic, with no zero-point energy unless they say so. PET-MAD ran with D3 dispersion. The slab is Ru100, with its lowest 50 atoms held, in a cell of 1.69 nm² by 25 Å, with a dipole correction. Its k-mesh is 2×2 shifted for structures and 2×2 shifted for energies, which are extrapolated from a Gaussian smearing of 0.2 eV. Each energy had a search for lower electronic states. rev-vdW-DF2's also tested for a magnet, and the other methods have spin only where it found one. In a bond or a structure the slab's atoms are marked (s) and the layer's (l), and z is from the slab's highest atom under the layer alone. Atoms count as bonded within 1.22 times the sum of their covalent radii plus 0.1 Å, and hollows of different stacking aren't told apart. Wavenumbers are with the slab held still, so by the reduced mass the stretch of a bond to one of its atoms is too low, by up to about half where that atom is much the lighter. The layer is held still too, so the stretch of a heavy atom's bond to one of its light atoms can be several times too low. The layer's copies are spectators, and whatever the equation names is added to them. Every structure has that same count, which stay whole on the slab but are arranged anew, and its energy is taken against the layer alone, as its own search arranged it, which needn't be the lowest way. What is added can squeeze the spectators into the rest of a small cell, which can cost more than on a wide face at this coverage. Only a metal atom that is added, bare or in a complex, may bond to spectators, and not if one of its ligands is their like. Any other bond to one counts as another species, and so as another step. Whether such a layer would form, or last at a process's temperature, isn't tested here. Each reactant and product is at its lowest found, in a cell of its own with the whole layer.", "the_layer_alone_in_rev-vdW-DF2": {"copies_by_their_bonds": {"C to 1 Ru (×4)": 2, "C to 1 Ru (×5)": 1}}, "search": "The learned potential PET-MAD began 18 scans and 40 guesses with the bonds half made, tried tops in 64 further arrangements of the spectators, and refined the lowest. DFT tried 3 of its lowest paths, and a lower one may exist. Moves between sites, of the spectators too, are taken to be faster than the step.", "known_errors": ["Against 15 barriers of small molecules on Ru, Rh, Ir and NiAl, derived from measurements (three are those of functionals that match molecular beams, one of them RPBE), the mean absolute error was 0.41 eV (46% of the mean size) in rev-vdW-DF2, 0.50 (55%) in r²SCAN+rVV10, 0.35 (39%) in optB88-vdW and 0.16 (18%) in RPBE. On average rev-vdW-DF2 put the 7 from the gas 0.56 eV (77%) too low, the 5 splittings on the surface 0.29 eV (31%) too low and the 3 recombinations 0.28 eV (22%) too high. In rev-vdW-DF2, 29 differences between them of over 0.2 eV (0.87 on average) were 58% off, and 86% had the right sign. So rev-vdW-DF2 missed our pass mark (0.2 eV and 25%, with differences under 50% off and 85% right in sign). RPBE met it. Trends between faces are barely tested. No measured case had a halogen, a precursor or a large ligand, or was on Mo or a silicide.", "That check is of clean faces. Among spectators only two values were checked, water's binding among O on Ru and CO's barrier to burning among O on Rh (with 0.44 of a layer, against the measured 0.5), and the mean absolute error was 0.18 eV (20% of the mean size) in rev-vdW-DF2, 0.33 (37%) in r²SCAN+rVV10, 0.18 (21%) in optB88-vdW and 0.27 (30%) in RPBE. These are too few for a pass.", "A lower arrangement may exist. A fragment that is no step's reactant has seldom had such a start.", "Of 161 random states and tops on covered faces, a search twice as long from another seed found one lower by over 0.1 eV for 29 (18%), by 1.12 eV at most, and only a higher one for 25. It found one for 1 of the 2 that had none.", "In 14 random cases with no spin in the narrower cells, VASP's r²SCAN+rVV10 gave the saddles' heights over their two ends within 0.008 eV of this program's on average (1.0% of their mean size), and 0.04 eV at worst."], "outcome": "The top is a saddle that was converged on DFT's forces, with a negative curvature along its mode. DFT relaxations from its two sides gave the structures before and after it. Those could stop at 0.05 eV/Å, so either may be a shelf and no true minimum.", "top_above_the_reactants_eV": {"covered": {"rev-vdW-DF2": 0.47, "r²SCAN+rVV10": 0.56, "optB88-vdW": 0.42, "RPBE": 0.36, "range": "0.20 eV, 44% of their mean size (0.14 eV without RPBE)"}, "clean": {"rev-vdW-DF2": 0.47, "r²SCAN+rVV10": 0.6, "optB88-vdW": 0.44, "RPBE": 0.38}}, "top_above_the_free_molecule_eV": {"covered": {"rev-vdW-DF2": -0.85, "r²SCAN+rVV10": -0.99, "optB88-vdW": -0.91, "RPBE": 0.01, "range": "1.00 eV, 145% of their mean size (0.14 eV without RPBE)", "signs": "too near zero to tell"}, "clean": {"rev-vdW-DF2": -0.83, "r²SCAN+rVV10": -1.0, "optB88-vdW": -0.85, "RPBE": -0.14}}, "top_above_the_products_eV": {"covered": {"rev-vdW-DF2": 1.88, "r²SCAN+rVV10": 2.09, "optB88-vdW": 1.79, "RPBE": 1.51, "range": "0.58 eV, 32% of their mean size (0.30 eV without RPBE)"}, "clean": {"rev-vdW-DF2": 1.73, "r²SCAN+rVV10": 1.92, "optB88-vdW": 1.74, "RPBE": 1.72}}, "reaction_energy_eV": {"covered": {"rev-vdW-DF2": -1.41, "r²SCAN+rVV10": -1.53, "optB88-vdW": -1.37, "RPBE": -1.15, "range": "0.38 eV, 28% of their mean size (0.16 eV without RPBE)", "signs": "agree"}, "clean": {"rev-vdW-DF2": -1.26, "r²SCAN+rVV10": -1.32, "optB88-vdW": -1.31, "RPBE": -1.34}}, "rise_of_the_top_from_the_clean_face_eV": {"rev-vdW-DF2": -0.02, "r²SCAN+rVV10": 0.0, "optB88-vdW": -0.06, "RPBE": 0.15, "range": "0.21 eV, of values near zero (0.06 eV without RPBE)", "signs": "differ, but only by RPBE's"}, "rates": {"about": "By transition-state theory, at kT/h over the highest in free energy of the top and the two sides, with no tunnelling, diffusion or count of equivalent paths. Where two fragments meet, a constant is per site, and is to be multiplied by both coverages. The adsorbate's atoms vibrate harmonically on a rigid slab, with imaginary modes and those under 50 cm⁻¹ raised to that, which understates the entropy of what is loosely bound. They leave out the layer's own vibrations and the entropy of its arrangements.", "°C": [200, 300, 400], "forward": {"rev-vdW-DF2_zero_point_change_to_the_top_eV": -0.17, "rev-vdW-DF2_prefactor_over_the_top_at_300_°C_per_s": "1.9e+13", "log10_rate_constant_per_s": {"rev-vdW-DF2": [10.0, 10.7, 11.1], "r²SCAN+rVV10": [9.1, 9.9, 10.4], "optB88-vdW": [10.5, 11.1, 11.4], "RPBE": [11.1, 11.6, 11.9], "range": [2.0, 1.7, 1.5], "range_without_RPBE": [1.4, 1.2, 1.0]}}, "backward": {"rev-vdW-DF2_zero_point_change_to_the_top_eV": -0.08, "rev-vdW-DF2_prefactor_over_the_top_at_300_°C_per_s": "2.2e+13", "log10_rate_constant_per_s": {"rev-vdW-DF2": [-6.0, -2.5, -0.1], "r²SCAN+rVV10": [-8.2, -4.4, -1.7], "optB88-vdW": [-5.0, -1.7, 0.6], "RPBE": [-2.0, 0.7, 2.7], "range": [6.2, 5.1, 4.4], "range_without_RPBE": [3.2, 2.7, 2.3]}}, "from_the_gas": {"about": "Of an ideal gas that is trapped at every collision, and then either leaves or takes this step, on 15 sites a nm². It assumes a free way to where the path begins, which may be a ready hole in the layer, so the real chance may be orders of magnitude lower.", "collisions_per_site_and_s_at_10_Pa": [12000.0, 11000.0, 10000.0], "log10_chance_per_collision_if_the_way_in_is_free": {"rev-vdW-DF2": [0.0, 0.0, 0.0], "r²SCAN+rVV10": [0.0, 0.0, 0.0], "optB88-vdW": [0.0, 0.0, 0.0], "RPBE": [-2.4, -2.5, -2.6], "range": [2.4, 2.5, 2.6], "range_without_RPBE": [0.0, 0.0, 0.0]}}}, "in_rev-vdW-DF2": {"apart": {"HCOOH*": "O to 1 Ru (×2); C to 1 Ru", "H*": "H to 3 Ru", "HCOO*": "O to 1 Ru (×2)"}, "along_the_path": {"before": {"eV_against_the_top_on_the_structures_mesh": -0.12, "parting_O4–H5_Å": 1.05, "bonded": "O to 1 Ru"}, "top": {"eV_against_the_top_on_the_structures_mesh": 0.0, "parting_O4–H5_Å": 1.32, "bonded": "O to 1 Ru"}, "after": {"eV_against_the_top_on_the_structures_mesh": -1.54, "parting_O4–H5_Å": 3.67, "bonded": "O to 1 Ru (×2); H to 3 Ru"}}, "at_the_top": {"bonds_to_the_slab_Å": {"O1–Ru(s)": [2.12]}, "own_bonds_Å": {"O1–C2": 1.26, "C2–H3": 1.11, "C2–O4": 1.27}, "bader_charge_e": -0.41, "bader_charges_e": {"O1": -1.14, "C2": 1.57, "H3": 0.06, "O4": -1.09, "H5": 0.19}, "work_function_eV": {"the_layer_alone": 3.8, "with_it": 3.74}, "wavenumbers_cm-1": "1069i 70 75 113 231 286 297 598 674 920 961 1288 1329 1551 2908", "to_the_nearest_spectators_Å": ["O1–H(l) 2.43", "C2–H(l) 2.86", "O4–H(l) 3.24"], "structure_Å": "O1 0.00 0.00 2.11; C2 0.98 -0.36 2.81; H3 0.93 -0.12 3.89; O4 2.02 -0.99 2.43; H5 1.91 -1.21 1.14; Ru(s) -0.24 -0.33 0.02; H(l) -2.11 -0.84 2.98; H(l) 2.61 1.98 2.97; H(l) 2.35 -4.21 2.48"}}, "notes": ["Some of the clean face's values are from a cell of another width."], "doubts": ["The barrier to getting through the layer from the gas has no estimate here, and may be what limits this step.", "Some of these results are doubtful; see the notes after them."], "notes_on_the_results": {"doubts": ["In rev-vdW-DF2 1 of 4 starts of HCOOH* didn't stay as they were. The lowest of those became COOH* + H*, 0.04 eV below the given state, which may be short-lived.", "In rev-vdW-DF2 1 of 5 starts of HCOOH* on the clean face didn't stay as they were. The lowest of those became COOH* + H*, 0.36 eV below the given state, which may be short-lived."]}, "run_times": ["a search for a fragment's layers with the learned potential PET-MAD (260 atoms): 8,901 s on 16 vCPUs (AMD EPYC).", "anneals by molecular dynamics, and relaxations with a learned potential, and not DFT (148 atoms): 145 s on one shared H100.", "relaxations with a learned potential, and not DFT (148 atoms): 2 s on one shared H100.", "rev-vdW-DF2 relaxation of a slab in our DFT code, 4 runs (148 atoms): 426 to 940 s each on 16 vCPUs (AMD EPYC).", "rev-vdW-DF2 single point on a slab in our DFT code, with a search for lower electronic states, 4 runs (148 to 153 atoms): 83 to 1,580 s each on 16 vCPUs (AMD EPYC, Intel Xeon).", "a search for a fragment's poses with the learned potential PET-MAD (105 atoms): 786 s on 16 vCPUs (AMD EPYC).", "a search for a step's saddles with the learned potential PET-MAD, 2 runs (105 to 153 atoms): 2,028 to 2,265 s each on 16 vCPUs (AMD EPYC, Intel Xeon).", "a search for a fragment's poses among spectators with the learned potential PET-MAD (153 atoms): 715 s on 16 vCPUs (Intel Xeon).", "rev-vdW-DF2 search for a saddle and its ends in our DFT code, with the learned potential PET-MAD choosing the steps (153 atoms): 2,374 s on 16 vCPUs (AMD EPYC).", "r²SCAN+rVV10 single point on a slab in our DFT code, with a search for lower electronic states, 2 runs (148 to 153 atoms): 333 to 432 s each on 16 vCPUs (AMD EPYC, Intel Xeon).", "optB88-vdW single point on a slab in our DFT code, with a search for lower electronic states, 2 runs (148 to 153 atoms): 184 to 262 s each on 16 vCPUs (Intel Xeon).", "RPBE single point on a slab in our DFT code, with a search for lower electronic states, 2 runs (148 to 153 atoms): 101 to 281 s each on 16 vCPUs (Intel Xeon).", "rev-vdW-DF2 force constants of an adsorbate by finite differences in our DFT code (153 atoms): 1,040 s on 16 vCPUs (AMD EPYC)."]}